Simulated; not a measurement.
{"formula": "LaNi2Si", "space_group": "R-3m", "property": "plasma frequency and Fermi velocity", "method": {"name": "r²SCAN", "program": "The DFT code and BoltzTraP2 26.3.1", "known_error": "In our tests on 28 metals, its plasma frequencies missed the measured ones by 13% in the median and were mostly too high, most of all in the magnets Fe and FeSn, at 1.7 and 2.6 times the measured."}, "notes": ["BoltzTraP2 interpolated the bands from 396 irreducible k-points. The sums over the Fermi surface are at 300 K, without spin–orbit coupling. The plasma frequency is Drude's, unscreened. All electrons are taken to have one mean free path λ, which isn't calculated. Correlations that make electrons heavier are left out."], "values": {"plasma_frequency_eV": 4.9, "rms_fermi_velocity_1e5_m_per_s": 5.37, "resistivity_times_mean_free_path_1e-16_ohm_m2": 11.9, "lowest_plasma_frequency_eV": 3.16, "highest_plasma_frequency_eV": 5.57, "resistivity_times_mean_free_path_along_best_axis_1e-16_ohm_m2": 9.42, "resistivity_times_mean_free_path_along_worst_axis_1e-16_ohm_m2": 25.7}, "structure": {"cell": {"a": 3.985, "c": 15.147}, "sites": [["La", "3a", 0, 0, 0], ["Ni", "6c", 0, 0, 0.1977], ["Si", "3b", 0, 0, 0.5]], "relaxed_in": "r²SCAN", "starting_structure": "a measured one from the Crystallography Open Database"}, "ground_state": {"method": "r²SCAN", "program": "dft", "energy_above_hull_meV_per_atom": 0, "magnetic_order": "none"}, "notes_on_the_results": {"notes": ["The plasma frequency is 5.57 eV in the ab plane and 3.16 along c, with a root mean square of 4.90.", "The resistivity times λ is 9.42 × 10⁻¹⁶ Ω m² in the ab plane and 25.7 along c, with a harmonic mean of 11.9."]}, "run_times": {"this_property": ["r²SCAN single point with band energies, 3 runs (4 atoms, 700 k-points): from 7 s (bands at 132 k-points) to 12 s (bands at 320 k-points) on 4 vCPUs (AMD EPYC), summing to 30 s.", "BoltzTraP2, band interpolation and Boltzmann transport, 2 runs (4 atoms, 3 bands): 7 s (132 irreducible k-points) and 8 s (396 irreducible k-points) on 4 vCPUs (Intel Xeon).", "Together these used 3.0 vCPU-minutes."]}}